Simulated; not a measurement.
{"formula": "TlCuHfS3", "space_group": "Cmcm", "property": "electric field gradients and quadrupole couplings", "method": {"name": "r²SCAN", "program": "dft", "known_error": "In our tests on 74 crystals, 83 quadrupole couplings of various elements lay typically 10% from the measured ones, and within 25% four times in five, though small ones can be far off."}, "notes": ["The gradients are for atoms at rest. Vzz is the tensor's principal value of largest size. A coupling is the size of eQVzz/h, for the isotope's tabulated quadrupole moment Q (Stone, IAEA, INDC(NDS)-0833, 2021). A site's number counts its element's sites in the structure's order.", "Spin–orbit coupling is left out, which can move the gradients at and beside Tl and Hf. In our tests it moved some heavy elements' by next to nothing, and Bi's in Bi₂Se₃ by over half.", "We haven't compared a gradient at Tl with measurement, so the known error doesn't cover it.", "The remaining notes are on the crystal's structure and ground state.", "r²SCAN puts Cu's and Ag's filled d levels too high, so such a compound's gap is typically 0.6 to 1.1 eV too narrow, and can close."], "caution": "Some of these results are doubtful; see the notes after them.", "structure": {"cell": {"a": 3.704, "b": 14.248, "c": 9.76}, "sites": [["Tl", "4c", 0, 0.2578, 0.25], ["Cu", "4c", 0, 0.5398, 0.25], ["Hf", "4a", 0, 0, 0], ["S", "4c", 0, 0.9409, 0.25], ["S", "8f", 0, 0.3795, 0.5486]], "relaxed_in": "r²SCAN", "starting_structure": "a calculated one from the Materials Project"}, "values": {"sites": {"Tl": {"Vzz_1e21_V_per_m2": -5.36, "asymmetry": 0.42}, "Cu": {"Vzz_1e21_V_per_m2": 0.3, "asymmetry": 0.9, "Vzz_axis": "along c", "isotope": "63Cu", "quadrupole_coupling_size_MHz": 1.62, "highest_NQR_line_MHz": 0.911}, "Hf": {"Vzz_1e21_V_per_m2": 7.43, "asymmetry": 0.07, "isotope": "177Hf", "quadrupole_coupling_size_MHz": 606, "highest_NQR_line_MHz": 130}, "S1": {"Vzz_1e21_V_per_m2": -1.16, "asymmetry": 0.61, "isotope": "33S", "quadrupole_coupling_size_MHz": 1.94, "highest_NQR_line_MHz": 1.03}, "S2": {"Vzz_1e21_V_per_m2": 2.96, "asymmetry": 0.08, "isotope": "33S", "quadrupole_coupling_size_MHz": 4.98, "highest_NQR_line_MHz": 2.49}}}, "ground_state": {"method": "r²SCAN", "program": "dft", "energy_above_hull_meV_per_atom": 0, "magnetic_order": "none"}, "notes_on_the_results": {"notes": ["By Löwdin's projections, Cu's d orbitals hold 9.72 electrons, and dxy + dx²−y² − (dxz + dyz)/2 − dz² is +0.06, with z along the axis of Vzz. These counts move charge from anions to cations, so they compare only between sites with like neighbours, and to about 0.03 electron. A positive imbalance makes Vzz more positive, but uneven p orbitals, which aren't counted, often outweigh it.", "Where the asymmetry is near 1, Vzz's sign and axis say little."]}, "run_times": {"this_property": ["r²SCAN single point with electric field gradients (12 atoms, 144 k-points): 17 s on 4 vCPUs (AMD EPYC).", "r²SCAN single point (12 atoms, 144 k-points): 25 s on 4 vCPUs (AMD EPYC).", "Together these used 2.8 vCPU-minutes."]}}